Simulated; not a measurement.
{"formula": "NiPtF6", "space_group": "P-31c", "property": "Bader charges", "method": {"name": "r²SCAN+U (U = 2.4 eV on Ni), with Bader's analysis of the density", "program": "our DFT code", "known_error": "In our tests on over 100 crystals, our DFT code's and VASP's mean charges of an element differed by 0.01 e in the median, and by about 0.3 e at most, in perchlorates, where our DFT code's match a calculation with all the electrons."}, "notes": ["A Bader charge is not an oxidation state: in a salt it's usually smaller, and in an alloy it also counts how the atoms share the space.", "Our own script averages the atoms' charges, and gives any maximum of the density on a bond between two like atoms of a non-metal or metalloid to those atoms.", "The values leave out spin–orbit coupling.", "The remaining notes are on the crystal's structure and ground state.", "In our tests on five chlorides and bromides, the gap in r²SCAN with a U was up to 1.5 eV too narrow. We have tested no fluoride, whose gap may be several eV too narrow.", "With spin–orbit coupling a gap in r²SCAN+U is usually too narrow, so it needn't be nearer the real one than the gap without.", "r²SCAN+U can choose the wrong magnetic order, or give one to a crystal that really has none."], "caution": "The crystal's structure or ground state is in some doubt; see the notes after the results.", "values": {"mean_charges_e": {"Ni": 1.55, "Pt": 2.07, "F": -0.6}, "mean_basin_volumes_Å3": {"Ni": 8.7, "Pt": 12.0, "F": 12.2}}, "structure": {"cell": {"a": 4.856, "c": 9.187}, "sites": [["Ni", "2c", "1/3", "2/3", 0.25], ["Pt", "2b", 0, 0, 0], ["F", "12i", 0.0021, 0.3278, 0.1231]], "relaxed_in": "r²SCAN+U (U = 2.4 eV on Ni)", "starting_structure": "a calculated one from the Alexandria database"}, "ground_state": {"method": "r²SCAN+U", "program": "our DFT code", "energy_above_hull_meV_per_atom": 9, "magnetic_order": "ferromagnetic"}, "notes_on_the_results": {"notes": ["The remaining notes are on the crystal's structure and ground state.", "The crystal lies 9 meV per atom above another structure of this formula, a measured one (COD 1536617) in space group R-3."]}, "run_times": {"this_property": ["Our DFT code, r²SCAN+U single point with Bader charges (16 atoms, 256 k-points, spin-polarised): 21 s on 16 vCPUs (AMD EPYC)."]}}